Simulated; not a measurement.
{"formula": "Sr5Nb4O15", "space_group": "P-3c1", "property": "electric field gradients and quadrupole couplings", "method": {"name": "r²SCAN", "program": "dft", "known_error": "In our tests on 74 crystals, 83 quadrupole couplings of various elements lay typically 10% from the measured ones, and within 25% four times in five, though small ones can be far off."}, "notes": ["The gradients are for atoms at rest. Vzz is the tensor's principal value of largest size. A coupling is the size of eQVzz/h, for the isotope's tabulated quadrupole moment Q (Stone, IAEA, INDC(NDS)-0833, 2021). A site's number counts its element's sites in the structure's order.", "The remaining notes are on the crystal's structure and ground state.", "In a wide-gap oxide of Ti, V, Nb, Ta, Mo or W, the gap in r²SCAN is typically 0 to 15% below the measured edge of absorption, by our tests."], "caution": "Some of these results are doubtful; see the notes after them.", "structure": {"cell": {"a": 5.672, "c": 22.955}, "sites": [["Sr", "2a", 0, 0, 0.25], ["Sr", "4d", "1/3", "2/3", 0.0297], ["Sr", "4d", "1/3", "2/3", 0.3583], ["Nb", "4c", 0, 0, 0.0906], ["Nb", "4d", "1/3", "2/3", 0.1972], ["O", "6f", 0.4568, 0, 0.25], ["O", "12g", 0.1024, 0.3321, 0.4444], ["O", "12g", 0.1198, 0.3322, 0.6539]], "relaxed_in": "r²SCAN", "starting_structure": "a measured one from the Crystallography Open Database"}, "values": {"sites": {"Sr1": {"Vzz_1e21_V_per_m2": 0.44, "asymmetry": 0.0, "isotope": "87Sr", "quadrupole_coupling_size_MHz": 3.27, "highest_NQR_line_MHz": 0.544}, "Sr2": {"Vzz_1e21_V_per_m2": 2.31, "asymmetry": 0.0, "isotope": "87Sr", "quadrupole_coupling_size_MHz": 17.0, "highest_NQR_line_MHz": 2.83}, "Sr3": {"Vzz_1e21_V_per_m2": 0.22, "asymmetry": 0.0, "isotope": "87Sr", "quadrupole_coupling_size_MHz": 1.66, "highest_NQR_line_MHz": 0.276}, "Nb1": {"Vzz_1e21_V_per_m2": 8.37, "asymmetry": 0.0, "Vzz_axis": "along c", "isotope": "93Nb", "quadrupole_coupling_size_MHz": 64.8, "highest_NQR_line_MHz": 10.8}, "Nb2": {"Vzz_1e21_V_per_m2": 4.36, "asymmetry": 0.0, "Vzz_axis": "along c", "isotope": "93Nb", "quadrupole_coupling_size_MHz": 33.7, "highest_NQR_line_MHz": 5.62}, "O1": {"Vzz_1e21_V_per_m2": 1.94, "asymmetry": 0.27, "isotope": "17O", "quadrupole_coupling_size_MHz": 1.2, "highest_NQR_line_MHz": 0.355}, "O2": {"Vzz_1e21_V_per_m2": -1.51, "asymmetry": 0.41, "isotope": "17O", "quadrupole_coupling_size_MHz": 0.934, "highest_NQR_line_MHz": 0.271}, "O3": {"Vzz_1e21_V_per_m2": 1.33, "asymmetry": 0.84, "isotope": "17O", "quadrupole_coupling_size_MHz": 0.822, "highest_NQR_line_MHz": 0.223}}}, "ground_state": {"method": "r²SCAN", "program": "dft", "energy_above_hull_meV_per_atom": 0, "magnetic_order": "none"}, "notes_on_the_results": {"notes": ["By Löwdin's projections, Nb1's d orbitals hold 3.11 electrons, and dxy + dx²−y² − (dxz + dyz)/2 − dz² is +0.11, with z along the axis of Vzz; Nb2's d orbitals hold 3.07 electrons, and dxy + dx²−y² − (dxz + dyz)/2 − dz² is +0.02, with z along the axis of Vzz. These counts move charge from anions to cations, so they compare only between sites with like neighbours, and to about 0.03 electron. A positive imbalance makes Vzz more positive, but uneven p orbitals, which aren't counted, often outweigh it.", "Where the asymmetry is near 1, Vzz's sign and axis say little."]}, "run_times": {"this_property": ["r²SCAN single point with electric field gradients (48 atoms, 98 k-points): 20 s on 16 vCPUs (Intel Xeon).", "r²SCAN single point (48 atoms, 98 k-points): 15 s on 16 vCPUs (AMD EPYC).", "Together these used 9.3 vCPU-minutes."]}}